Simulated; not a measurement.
{"formula": "CuAlSnSe4", "space_group": "I-4", "property": "effective masses", "method": {"name": "r²SCAN+rVV10 without spin–orbit coupling or phonons, as the bare bands' conductivity masses, averaged over each edge's carriers at 300 K", "program": "The DFT code and BoltzTraP2 26.3.1", "known_error": "In our tests against HSE06 with spin–orbit coupling, r²SCAN's mean masses were 8% off for the electrons of 12 semiconductors and 13% off for the holes of nine, which were mostly too light."}, "notes": ["A carrier's mass is the harmonic mean over directions.", "The distance to the next band is the least at one k-point, among the states within 0.1 eV of the edge.", "Spin–orbit coupling on its heavy atoms can change the masses markedly.", "The remaining notes are on the crystal's structure and ground state.", "r²SCAN+rVV10 puts Cu's and Ag's filled d levels too high, so such a compound's gap is typically 0.6 to 1.1 eV too narrow, and can close."], "structure": {"cell": {"a": 5.561, "c": 11.12}, "sites": [["Cu", "2a", 0, 0, 0], ["Al", "2b", 0, 0, 0.5], ["Sn", "2c", 0, 0.5, 0.25], ["Se", "8g", 0.2257, 0.2719, 0.6244]], "relaxed_in": "r²SCAN+rVV10", "starting_structure": "a calculated one from the Materials Project"}, "values": {"electron_mass_mₑ": 0.2, "electron_masses_by_direction_mₑ": {"in the ab plane": 0.18, "along c": 0.27}, "electron_density_of_states_mass_mₑ": 0.19, "effective_density_of_conduction_states_at_300_K_per_cm3": 2.1e+18, "conduction_bottom_at": "Γ", "distance_to_the_next_conduction_band_eV": 1.21, "hole_mass_mₑ": 1.0, "hole_masses_by_direction_mₑ": {"in the ab plane": 1.1, "along c": 0.92}, "hole_density_of_states_mass_mₑ": 1.4, "effective_density_of_valence_states_at_300_K_per_cm3": 4.2e+19, "valence_top_at": "Γ", "distance_to_the_next_valence_band_eV": 0.02}, "ground_state": {"method": "r²SCAN+rVV10", "program": "dft", "energy_above_hull_meV_per_atom": 11, "magnetic_order": "none"}, "run_times": {"this_property": ["r²SCAN+rVV10 single point with band energies (7 atoms, 128 k-points, bands at 49 k-points): 19 s on 4 vCPUs (AMD EPYC).", "r²SCAN+rVV10 single point with band energies, 5 runs (7 atoms, 128 k-points): from 9 s to 17 s (both of those: bands at 320 k-points) on 16 vCPUs (AMD EPYC), summing to 69 s.", "BoltzTraP2, band interpolation and Boltzmann transport (7 atoms, 4 bands, 800 irreducible k-points): 31 s on 4 vCPUs (AMD EPYC).", "Together these used 22 vCPU-minutes."]}}